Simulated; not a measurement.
{"formula": "Sr2YCu3O6", "space_group": "P4/mmm", "property": "refractive index and optical absorption", "method": {"name": "r²SCAN by independent particles, moved to HSE06's gap, without excitons, local fields, phonons or spin–orbit coupling", "program": "dft", "known_error": "We have no test on magnets, and in our tests on 54 other crystals with direct gaps over 1.2 eV, it missed the refractive index measured below the gap by 3% on average."}, "notes": ["The onsets share the error of HSE06's gap. In our tests on nine magnetic oxides of copper, HSE06's gap was always wider than the measured one, by 1.4 eV on average.", "The remaining notes are on the crystal's structure and ground state.", "r²SCAN binds monovalent Cu in oxides too weakly against divalent Cu and the metal, by about 0.1 eV for each Cu atom in our test against measurement. So it makes Cu₂O unstable against CuO and Cu, though the real one is stable.", "r²SCAN can choose the wrong magnetic order, or give one to a crystal that really has none."], "caution": "Some of these results are doubtful; see the notes after them.", "values": {"refractive_index_at_long_wavelengths": 2.16, "electronic_permittivity": 4.69, "refractive_index_at_589_nm": 2.28, "refractive_index_at_589_nm_by_polarisation": {"across c": 2.41, "along c": 2.0}, "birefringence_at_long_wavelengths": 0.305, "birefringence_at_589_nm": 0.405, "abbe_number": 12, "onset_of_direct_absorption_at_1_per_μm_eV": 3.35, "onset_above_band_gap_eV": 0.67, "onset_of_direct_absorption_at_10_per_μm_eV": 3.72, "direct_absorption_at_589_nm_per_μm": 0, "efficiency_of_an_ideal_solar_cell_0.5_μm_thick_by_direct_absorption_percent": 1.5}, "structure": {"cell": {"a": 3.785, "c": 11.498}, "sites": [["Sr", "2g", 0, 0, 0.3021], ["Y", "1a", 0, 0, 0], ["Cu", "1d", 0.5, 0.5, 0.5], ["Cu", "2h", 0.5, 0.5, 0.1431], ["O", "2h", 0.5, 0.5, 0.3438], ["O", "4i", 0, 0.5, 0.1266]], "relaxed_in": "r²SCAN", "starting_structure": "a calculated one from the Alexandria database"}, "ground_state": {"method": "r²SCAN", "program": "dft", "energy_above_hull_meV_per_atom": 31, "magnetic_order": "antiferromagnetic"}, "notes_on_the_results": {"notes": ["Every transition is moved up by 2.45 eV, which makes the least direct gap 3.33 eV, as in HSE06. The band gap in HSE06 is 2.68 eV, and without phonons nothing is absorbed between the two.", "The transition across r²SCAN's least direct gap is weak: its Kane energy 2|p|²/m is 0.02 eV, as a mean over polarisations (0.03 across c and 0.00 along c). Several states lie at each end, and the Kane energy is summed over those at one end. The first transition at that point whose mean Kane energy is 1 eV or more lies 1.99 eV higher.", "Some polarisation reaches 1 per μm at 3.34 eV, and at 3.49 eV all of them do, a spread of 0.15 eV. By axis, it is first reached at 3.34 eV across c and 3.49 eV along c.", "Up to 10 eV, the mean ε₂, smoothed by 0.1 eV, has peaks of 10 at 3.9 eV, 4.5 at 6.0 eV and 3.0 at 9.1 eV.", "Sunlight (AM1.5G) offers 4.2 mA/cm² above the band gap of 2.68 eV, of which a film 500 nm thick on a mirror, with no reflection at its front, absorbs 0.7 by direct transitions. With only the radiative loss of a perfect absorber with that gap, a film's efficiency would be 1.5%. With so indirect a gap a real film also absorbs with a phonon's help, as silicon does, and could be far more efficient. That is as uncertain as the absorption near the edge.", "The shift exceeds the gap that it corrects, so the strength of the absorption near the edge is uncertain. Where that absorption is strong, the index is uncertain too, even at long wavelengths. In a magnet one shift for all transitions is crude, and those within an ion's own shell, which colour many such crystals, are missing.", "The remaining notes are on the crystal's structure and ground state.", "Without a U, the gap in r²SCAN of a compound with moments on an open d shell can be several times too narrow."]}, "run_times": {"this_property": ["HSE06 single point with band energies (24 atoms, 32 k-points, bands at 1 k-point, spin-polarised): 63 s on 16 vCPUs (AMD EPYC).", "r²SCAN single point with independent-particle optics (24 atoms, 128 k-points, 225 bands, k·p interpolation between the k-points, spin-polarised): 92 s on 16 vCPUs (AMD EPYC).", "r²SCAN single point with independent-particle optics (24 atoms, 128 k-points, 1 k-point for the optics, 61 empty bands, spin-polarised): 31 s on 16 vCPUs (AMD EPYC).", "Together these used 50 vCPU-minutes."]}}